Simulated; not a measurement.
{"compound": "Fe(C7H9O2)3", "formula": "C21H27FeO6", "g_per_mol": 431.3, "ligands_with_charges_guessed_from_their_bond_lengths": {"C7H9O2": "CC(=O)C1=C([O-])CCC1, bound by 2 O in the start"}, "crystal": "This packing is hypothetical. The start is the measured structure of Al(C7H9O2)3 (at 293 K, Perdih, 2012, doi:10.1107/S1600536812021848; COD 2234989), with its Al replaced by Fe. A real crystal of the compound, if there is one, may pack or join in another way, which would probably make it less volatile. As it's used here, it's in P2_1/c and is made of molecules, with 4 C21H27FeO6 in a primitive cell.", "method": "Plane-wave PAW DFT in VASP 6.6.1, at 520 eV, without spin–orbit coupling. rev-vdW-DF2 relaxed the crystal, with its cell and in its starting symmetry unless a mode at Γ proved clearly unstable, and the free molecule. r²SCAN-D4, r²SCAN+rVV10 and, in all but the dearest crystals, PBE0-D4 are single points on those structures. The compound is taken to stay this crystal and to evaporate whole: melting, other crystal forms, the loss of a ligand and decomposition weren't calculated, so a value doesn't show that it can be sublimed. Each molecule is in a cube that keeps it over 9 Å from its images, with a dipole correction. The crystal's k-mesh is 2×1×1 for its energies, in a primitive cell of 8.2×15.0×15.5 Å, and repeats over at least 10.5 Å for its relaxation. PBE0's exact exchange is cut off at 7 Å in both phases. No larger or smaller molecule was tried in the vapour. Its vibrations weren't calculated, so it has no vapour pressure, and the crystal's stability is untested.", "known_errors": ["In a check against measurements, rev-vdW-DF2 met our marks for enthalpies and temperatures, but missed our mark for changes between like compounds. They're mostly halides, carbonyls, cyclopentadienyls and β-diketonates, with no amide or alkoxide. Some vibrations, single points and gases' shapes were redone after its first scores.", "On 69 measured crystals the enthalpy's mean error was 13% in rev-vdW-DF2, 13% in r²SCAN-D4, 19% in r²SCAN+rVV10 and 11% in PBE0-D4, with biases of +8%, +3%, +17% and +3%. Part of that is the measurements', as two of one compound differ by 13% on average, in the 39 that have several. In rev-vdW-DF2 the change between 92 like pairs was off by 14 kJ/mol (81% of its mean size), with the right sign in 40 of the 53 changes of 10 kJ/mol or more.", "On 29, the kelvins at which a measured pressure is reached were off by 8%, 12%, 8% and 12%, in that order of methods, and the pressures by a mean 1.0, 1.6, 1.0 and 1.7 powers of ten. For the 16 metal-organics, hypothetical packings included, log10 of the calculated pressure over the measured one averaged +1.2, +1.9, +0.1 and +2.4, and 9 M(acac)3's entropies of sublimation were 12 to 20% too high, which r²SCAN+rVV10's high enthalpies offset.", "Hypothetical packings were off by 24% in 25 enthalpies and 15% in 6 temperatures, in rev-vdW-DF2. The worst temperature, ZrBr4's, was off by -44%.", "A second DFT program, our DFT code, repeated 44 early crystals' static energies on the same structures. It differed by a mean 1.5% in r²SCAN+rVV10, but was always lower in rev-vdW-DF2: by 4 to 7% for compounds with carbon, and by up to 18% for halides.", "In small crystals, 680 eV (six tested) or finer grids (five) moved the static energies by 0.6% at most. Another 3 Å on the least vacuum and the mesh's least repeat (eleven) moved them by up to 0.3%, or 2% in SbI3. A larger cell for the vibrations moved six crystals' entropies by up to 1.6%, and their lowest optical modes by up to 7%, but in 39 whose first cell had forces of over 0.04 eV/Å it moved the entropy by up to 6%, and in 17 of those a low mode by 10 to 58%. ", "For a random 30 early molecules of over 35 atoms, a longer search of the gas's shapes, from another seed, gained at most 0.6 kJ/mol (0.3% of the static energy). "], "spin": {"net_unpaired_electrons": "5", "about": "The lowest that was found in r²SCAN, for the molecule relaxed in each of its lower spins. It's held in both phases, with the crystal's molecules parallel.", "others_in_kJ_per_mol_above_it": {"1": 19, "3": 59}}, "sublimation": [{"change": "Fe(C7H9O2)3, crystal → Fe(C7H9O2)3, gas", "static_energy_kJ_per_mol": {"rev-vdW-DF2": 189.9, "r²SCAN-D4": 176.5, "r²SCAN+rVV10": 199.7, "PBE0-D4": 169.8, "range": "29.9 kJ/mol, 16% of their mean size"}, "enthalpy_at_298_K_kJ_per_mol_guessed_as_2RT_less": {"rev-vdW-DF2": 184.9, "r²SCAN-D4": 171.5, "r²SCAN+rVV10": 194.7, "PBE0-D4": 164.8, "range": "29.9 kJ/mol, 17% of their mean size"}}], "parts_of_the_first_static_energy_kJ_per_mol": {"parting_the_rigid_molecules_in_rev-vdW-DF2": 198.5, "their_relaxing_in_the_gas_in_rev-vdW-DF2": -8.6, "the_D4_term_of_r²SCAN-D4": 102.1, "the_D4_term_of_PBE0-D4": 170.4}, "in_rev-vdW-DF2": {"mean_bonds_Å": {"relaxed_crystal": {"Fe–O": 2.028}, "gas": {"Fe–O": 2.027}}, "crystal": {"density_g_per_cm3": 1.492, "short_contacts_between_molecules_Å": {"C···H": 2.51, "O···H": 2.26, "H···H": 2.18, "Fe···C": 4.36}, "space_group": "P2_1/c", "hall_symbol": "-P 2ybc", "cell_Å_and_degrees": [8.228, 15.537, 15.033, 90.0, 92.774, 90.0], "fractional_sites": "Fe 0.1446 0.6719 0.8385; O 0.1100 0.5442 0.8619; O 0.1683 0.8018 0.8275; O 0.0483 0.6623 0.7123; O 0.2493 0.6792 0.9626; O 0.9166 0.6936 0.8763; O 0.3671 0.6529 0.7885; C 0.1604 0.4961 0.9276; C 0.0571 0.8602 0.8232; C 0.1182 0.6522 0.6382; C 0.2839 0.6164 0.0154; C 0.8341 0.7625 0.8617; C 0.3973 0.6412 0.7067; C 0.2486 0.5284 0.0029; C 0.8910 0.8425 0.8323; C 0.2859 0.6379 0.6327; C 0.1252 0.4012 0.9199; C 0.1117 0.9518 0.8127; C 0.0126 0.6576 0.5540; C 0.3687 0.6308 0.1058; C 0.6568 0.7688 0.8828; C 0.5695 0.6322 0.6759; C 0.3129 0.4767 0.0823; C 0.7551 0.9082 0.8316; C 0.3744 0.6227 0.5483; C 0.4270 0.5404 0.1341; C 0.6005 0.8518 0.8351; C 0.5432 0.5901 0.5837; H 0.0214 0.3896 0.8727; H 0.1030 0.3723 0.9850; H 0.2321 0.3682 0.8935; H 0.2433 0.9538 0.8042; H 0.0842 0.9892 0.8727; H 0.0459 0.9839 0.7563; H 0.0129 0.5958 0.5176; H 0.0614 0.7065 0.5093; H 0.8873 0.6740 0.5697; H 0.2798 0.6580 0.1513; H 0.4666 0.6791 0.1019; H 0.6506 0.7741 0.9562; H 0.5859 0.7116 0.8624; H 0.6497 0.5966 0.7237; H 0.6227 0.6976 0.6711; H 0.3797 0.4185 0.0631; H 0.2127 0.4542 0.1229; H 0.7527 0.9514 0.7733; H 0.7675 0.9507 0.8910; H 0.3125 0.5754 0.5035; H 0.3837 0.6827 0.5092; H 0.4283 0.5305 0.2065; H 0.5522 0.5302 0.1137; H 0.4991 0.8834 0.8673; H 0.5561 0.8353 0.7668; H 0.6410 0.6042 0.5384; H 0.5386 0.5196 0.5920"}, "gas": {"Fe(C7H9O2)3": {"search": "The learned potential OrbMol-v2 relaxed 16 shaken starts, with any groups turned, and no other isomer tried. DFT relaxed the shape that it has in the crystal's start, and the potential's lowest. The second ended lower, by 1.1 kJ/mol.", "ligand_atoms_at_bonding_distance": "Fe has 6 O", "dipole_D_in_r²SCAN": 1.86, "structure_Å": "Fe 0.042 0.426 -0.083; O -1.549 -0.841 -0.336; O 1.590 1.686 0.128; O 1.104 -0.873 -1.233; O -1.104 1.435 1.222; O -0.439 1.419 -1.764; O 0.632 -0.716 1.520; C -2.427 -1.133 0.551; C 2.185 2.379 -0.774; C 1.291 -2.123 -1.011; C -1.998 0.871 1.937; C 0.393 2.097 -2.454; C 0.825 -1.971 1.413; C -2.635 -0.366 1.712; C 1.667 2.559 -2.068; C 1.093 -2.718 0.246; C -3.263 -2.364 0.307; C 3.491 3.026 -0.389; C 1.750 -2.962 -2.177; C -2.566 1.526 3.181; C 0.073 2.575 -3.857; C 0.833 -2.889 2.622; C -3.658 -0.627 2.795; C 2.284 3.373 -3.182; C 1.287 -4.176 0.596; C -3.245 0.358 3.915; C 1.449 2.966 -4.420; C 0.657 -4.286 2.005; H -4.336 -2.155 0.446; H -2.993 -3.149 1.034; H -3.083 -2.740 -0.707; H 3.487 4.101 -0.632; H 4.319 2.572 -0.959; H 3.674 2.887 0.683; H 2.581 -3.626 -1.894; H 2.052 -2.312 -3.006; H 0.921 -3.606 -2.517; H -3.297 2.294 2.865; H -1.783 2.039 3.756; H -0.603 3.448 -3.778; H -0.459 1.804 -4.432; H 0.055 -2.602 3.346; H 1.809 -2.785 3.132; H -3.666 -1.672 3.148; H -4.685 -0.407 2.441; H 3.359 3.174 -3.327; H 2.188 4.460 -2.987; H 0.813 -4.865 -0.122; H 2.362 -4.446 0.630; H -4.093 0.671 4.541; H -2.507 -0.132 4.571; H 1.398 3.759 -5.180; H 1.911 2.082 -4.891; H 1.100 -5.089 2.611; H -0.420 -4.502 1.901"}}}, "run_times": ["r²SCAN single point on a molecule, to choose its spin, in VASP, 6 runs (55 atoms): 197 to 744 s each on 16 vCPUs (AMD EPYC, Intel Xeon).", "rev-vdW-DF2 relaxation of a molecule in VASP, 4 runs (55 atoms): 4,162 to 11,080 s each on 16 vCPUs (AMD EPYC).", "rev-vdW-DF2 relaxation of a crystal and its cell in VASP (220 atoms): 4,309 s on 32 vCPUs (AMD EPYC).", "single points on a crystal, up to r²SCAN+rVV10, in VASP (220 atoms): 1,249 s on 32 vCPUs (AMD EPYC).", "single points on a crystal, up to PBE0, in VASP (220 atoms): 6,842 s on 32 vCPUs (Intel Xeon).", "rev-vdW-DF2 single point on a molecule in its crystal's shape, in VASP (55 atoms): 3,268 s on 16 vCPUs (AMD EPYC).", "a search of a molecule's shapes, with the learned potential OrbMol-v2 (55 atoms): 68 s on 8 vCPUs (Intel Xeon).", "single points on a molecule, up to r²SCAN+rVV10, in VASP (55 atoms): 5,857 s on 16 vCPUs (AMD EPYC).", "single points on a molecule, up to PBE0, in VASP (55 atoms): 7,166 s on 16 vCPUs (AMD EPYC)."]}